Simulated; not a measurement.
{"formula": "KMnNpO6", "space_group": "P312", "property": "Bader charges", "method": {"name": "r²SCAN+U (U = 1.7 eV on Mn and 1 eV on Np), with Bader's analysis of the density", "program": "our DFT code", "known_error": "In our tests on over 100 crystals, our DFT code's and VASP's mean charges of an element differed by 0.01 e in the median, and by about 0.3 e at most, in perchlorates, where our DFT code's match a calculation with all the electrons."}, "notes": ["A Bader charge is not an oxidation state: in a salt it's usually smaller, and in an alloy it also counts how the atoms share the space.", "Our own script averages the atoms' charges, and gives any maximum of the density on a bond between two like atoms of a non-metal or metalloid to those atoms.", "The values leave out spin–orbit coupling.", "The remaining notes are on the crystal's structure and ground state.", "In our tests on oxides, the gap in r²SCAN with a U missed measured ones by 0.5 eV on average, and was about as often too wide as too narrow.", "With spin–orbit coupling a gap in r²SCAN+U is usually too narrow, so it needn't be nearer the real one than the gap without.", "r²SCAN+U can choose the wrong magnetic order, or give one to a crystal that really has none."], "caution": "The crystal's structure or ground state is in some doubt; see the notes after the results.", "structure": {"cell": {"a": 5.244, "c": 5.911}, "sites": [["K", "1a", 0, 0, 0], ["Mn", "1d", "1/3", "2/3", 0.5], ["Np", "1f", "2/3", "1/3", 0.5], ["O", "6l", 0.0152, 0.3831, 0.6781]], "relaxed_in": "r²SCAN+U (U = 1.7 eV on Mn and 1 eV on Np)", "starting_structure": "a calculated one from the Alexandria database"}, "values": {"mean_charges_e": {"K": 0.9, "Mn": 1.98, "Np": 2.92, "O": -0.97}, "mean_basin_volumes_Å3": {"K": 20.7, "Mn": 6.8, "Np": 13.6, "O": 15.8}}, "ground_state": {"method": "r²SCAN+U", "program": "our DFT code", "energy_above_hull_meV_per_atom": 130, "magnetic_order": "ferromagnetic", "kind_of_order_is_decided_in_this_method": false}, "notes_on_the_results": {"notes": ["The basins leave out 3% of the cell, where the density is under 0.001 electrons per bohr³.", "The remaining notes are on the crystal's structure and ground state.", "The magnetic order is undecided, since the lowest states are too close to rank with confidence."]}, "run_times": {"this_property": ["Our DFT code, r²SCAN+U single point with Bader charges (9 atoms, 392 k-points, spin-polarised): 48 s on 4 vCPUs (Intel Xeon)."]}}